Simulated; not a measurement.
{"formula": "(NH4)2PO3F·H2O", "space_group": "P2_1/c", "property": "orbital make-up of the electronic states", "method": {"name": "r²SCAN+rVV10, with Löwdin's projections of the states", "program": "our DFT code", "known_error": "In our tests on 61 crystals, our DFT code and VASP agreed within 0.05 eV on a centre and 1 point on a share nine times in ten, but another choice of orbitals often changes a share by 10 to 60% of itself, and typically moves a centre by 0.1 eV, or by 0.3 for an early metal's d and 0.7 for a metal's p."}, "notes": ["Our DFT code projects the states on free atoms' orbitals, made orthogonal by Löwdin's method, and our own script averages over energy, so counts and shares are approximate.", "A shell's centre is the mean energy of the middle 80% of its filled states, over all its element's atoms, and its marks are the means around their 10% and 90% points. Its count includes its share of the bonds, so a formally empty shell has one too.", "What a shell has below the lowest energy that is counted, as in the 2s bands of N, O and F, is left out, so its count can be short.", "Energies are from the valence-band top, and states are counted down to −12 eV. A shell may have gaps between its marks, so its centre is a mean and needn't be a level. Weight in a distant band can pull a mark far out, and the centre too.", "The shares of the highest filled and the lowest empty state are means over any states that are degenerate with them. Those within 0.3 eV can differ, since a flatter band nearby can outweigh that state.", "The remaining notes are on the crystal's structure and ground state.", "In a crystal of molecules, the gap in r²SCAN+rVV10 was typically 35 to 45% narrower than by G₀W₀ in our tests."], "caution": "Some of these results are doubtful; see the notes after them.", "structure": {"cell": {"a": 6.194, "b": 8.169, "c": 12.647, "beta": 99.34}, "sites": [["N", "4e", 0.1795, 0.1823, 0.3551], ["N", "4e", 0.214, 0.6796, 0.402], ["H", "4e", 0.0558, 0.7154, 0.4072], ["H", "4e", 0.0412, 0.1119, 0.3305], ["H", "4e", 0.1734, 0.2115, 0.8101], ["H", "4e", 0.1931, 0.2091, 0.4362], ["H", "4e", 0.2129, 0.5893, 0.345], ["H", "4e", 0.2878, 0.6378, 0.4768], ["H", "4e", 0.3014, 0.7222, 0.8787], ["H", "4e", 0.335, 0.0681, 0.0941], ["H", "4e", 0.3098, 0.1088, 0.3433], ["H", "4e", 0.399, 0.5693, 0.6778], ["P", "4e", 0.2984, 0.0803, 0.6379], ["O", "4e", 0.157, 0.0362, 0.7209], ["O", "4e", 0.2233, 0.2342, 0.5755], ["O", "4e", 0.3837, 0.546, 0.6011], ["O", "4e", 0.4582, 0.5732, 0.8217], ["F", "4e", 0.2538, 0.5626, 0.0509]], "relaxed_in": "r²SCAN+rVV10", "starting_structure": "a measured one from the Crystallography Open Database"}, "values": {"filled_shells": {"N 2p": {"electrons_per_atom": 4.3, "centre_eV": -6.41, "lower_mark_eV": -7.0, "upper_mark_eV": -3.4}, "H 1s": {"electrons_per_atom": 0.4, "centre_eV": -6.61, "lower_mark_eV": -7.1, "upper_mark_eV": -5.4}, "P 3p": {"electrons_per_atom": 1.1, "centre_eV": -4.45, "lower_mark_eV": -7.2, "upper_mark_eV": -1.9}, "O 2p": {"electrons_per_atom": 5.0, "centre_eV": -2.2, "lower_mark_eV": -6.1, "upper_mark_eV": -0.3}, "F 2p": {"electrons_per_atom": 5.6, "centre_eV": -4.88, "lower_mark_eV": -7.9, "upper_mark_eV": -2.6}}, "shares_within_0.3_eV_of_the_valence_band_top_percent": {"O 2p": 95, "N 2p": 3, "the rest": 1}, "shares_within_0.3_eV_of_the_conduction_band_bottom_percent": {"H 1s": 50, "O 2p": 2, "F 2p": 1, "the rest": 48}, "shares_of_the_highest_filled_state_percent": {"O 2p": 95, "N 2p": 4, "the rest": 1}, "shares_of_the_lowest_empty_state_percent": {"H 1s": 51, "O 2p": 1, "the rest": 48}}, "ground_state": {"method": "r²SCAN+rVV10", "program": "our DFT code", "energy_above_hull_meV_per_atom": 11, "magnetic_order": "none"}, "notes_on_the_results": {"notes": ["The rest of the states lies in shells that aren't named, such as most elements' outer s, or in no orbital, as between the atoms. At the conduction-band bottom it is so large that the named shells are a poor description."]}, "run_times": {"this_property": ["Our DFT code, r²SCAN+rVV10 single point with density of states (72 atoms, 36 k-points, 315-point k-mesh for the density of states): 91 s on 16 vCPUs (AMD EPYC)."]}}